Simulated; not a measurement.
{"formula": "BaSb2As", "space_group": "C2/m", "property": "Mössbauer parameters", "of": {"nucleus": "121Sb"}, "method": {"name": "r²SCAN+rVV10", "program": "dft", "known_error": "In our tests its isomer shifts missed 16 measured ones by 0.5 mm/s on average, and its quadrupole couplings missed 83 measured ones of various elements, three of them Sb's, by 10% in the median."}, "notes": ["The parameters are for atoms at rest. Velocities are for the γ ray of 37.13 keV. The coupling is eQVzz, for the ground level's tabulated quadrupole moment Q of −543 mb (Stone, IAEA, INDC(NDS)-0833, 2021).", "The isomer shift is against InSb, from the density at the nucleus by a straight line that is fitted to the measured shifts of 16 sites. In our tests that line put InSb itself at +0.47 mm/s, and not at zero. How well it ranks similar crystals hasn't been tested.", "Spin–orbit coupling is left out, which can move the gradients at and beside Sb. In our tests it moved some heavy elements' by next to nothing, and Bi's in Bi₂Se₃ by over half."], "structure": {"cell": {"a": 10.749, "b": 8.363, "c": 6.325, "beta": 113.32}, "sites": [["Ba", "4i", 0.1731, 0, 0.3394], ["Sb", "8j", 0.127, 0.23, 0.8014], ["As", "4i", 0.4934, 0, 0.7988]], "relaxed_in": "r²SCAN+rVV10", "starting_structure": "a calculated one from the Open Quantum Materials Database"}, "values": {"sites": {"Sb": {"isomer_shift_mm_per_s": -0.95, "quadrupole_coupling_mm_per_s": 19.86, "Vzz_1e21_V_per_m2": -45.3, "asymmetry": 0.44, "Vzz_axis": "at 87° to its shortest bond (to As)"}}}, "ground_state": {"method": "r²SCAN+rVV10", "program": "dft", "energy_above_hull_meV_per_atom": 47, "magnetic_order": "none"}, "notes_on_the_results": {"notes": ["By Löwdin's projections, Sb's valence shell holds 1.64 s and 3.40 p electrons, of which the p orbital along the axis of Vzz holds 1.46 electrons, and the two across it 0.97 each on average. These counts move charge from anions to cations, so they compare only between sites with like neighbours, and to about 0.03 electron. In our tests such counts followed large changes of a gradient, but not always those of about 10%. In a few test crystals an s electron was worth about −19 mm/s of shift, and a p electron +1."]}, "run_times": {"this_property": ["r²SCAN+rVV10 single point with electric field gradients, 2 runs (8 atoms): 20 s (792 k-points) and 38 s (1,664 k-points) on 16 vCPUs (AMD EPYC).", "r²SCAN+rVV10 single point (8 atoms, 360 k-points): 17 s on 16 vCPUs (AMD EPYC).", "Together these used 20 vCPU-minutes."]}}